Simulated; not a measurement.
{"property": "core-level binding energies and their shifts (XPS)", "surface": "bare Ir(111)", "species": "Hacac (acetylacetone (enol)), adsorbed whole. 2 of its O are each bonded to 1 Ir of the surface; 3 of its C are each bonded to 1 Ir of the surface.", "series": ["Core levels after adsorption of the β-diketones on bare Ir(111), changing the end groups", "Core levels after adsorption of Hacac on the close-packed faces of bare metals, changing the metal"], "slab": "The slab was cut from the bulk crystal, with 4 atomic layers. The lowest 2 are held at the bulk's places. Here its cell has 64 Ir, 5 C, 2 O and 8 H in all, on 1.02 nm², which makes 0.98 of the added species per nm².", "definition": "A binding energy is the energy that takes one electron out of that atom's core shell, with the other electrons relaxed and the nuclei held, as in the main line of an X-ray photoelectron spectrum (XPS). It counts from the Fermi level. For a shift from a gas, the clean face's work function is added. A shift is this line less the other, so that a positive one is a higher binding energy. Its initial-state part is the change in the depth of the shell's Kohn–Sham level without a hole, and its final-state part is the rest, which is negative where the hole is better screened. Satellites, multiplets and vibrations are left out.", "method": "Plane-wave PAW DFT in VASP 6.6.1, in r²SCAN, RPBE and PBEsol, all on that one structure, with a cutoff of 450 eV, real-space projectors, Gaussian smearing of 0.15 eV, a shifted 3×3 mesh, and the Coulomb kernel cut off across the vacuum. The PAW files are Ir, C, O and H. Each energy is the difference of two self-consistent total energies, with and without the hole (ΔSCF). The hole is spherical and has no spin, and the rest of the core is frozen. The runs have no spin. The electron goes to the Fermi level. Our own classical correction, for a charge and its mirror image with the calculated dipole, takes out the repulsion of the hole's periodic images. Charges are Bader's, from critic2, and count the hole's own. They're only a rough guide to a shift, since a hole makes its atom's basin swell, and the border between two atoms of one element moves easily. So a species' gain of Bader electrons overstates what the hole draws from the slab, most of all where its atom is bonded to the surface. A bond here is a distance within about 0.4 Å of the sum of two covalent radii.", "scale": "The calculation gives only differences, so each functional is made to match one measured line of each element, which no shift depends on: O 1s at 539.9 eV in H2O gas (as given by Ozaki et al., 2016); C 1s at 290.84 eV in CH4 gas (as given by Wang and Chong, 2025); Ir 4f7/2 at 60.8 eV from the Fermi level in iridium (as given by the X-Ray Data Booklet).", "known_errors": "Our lab check was on faces of metals, clean and with atoms or small molecules. r²SCAN missed 19 measured shifts of the substrate's own top atoms by 0.07 eV on average, or 20% of their mean size (RPBE by 0.06 eV and PBEsol by 0.06 eV), and by 0.1 at most, and had the right sign in 15 of the 15 of 0.2 eV or more. It missed 34 binding energies by 0.20 eV on average, or 0.05% (RPBE by 0.26 eV and PBEsol by 0.27 eV), and by 0.7 at most. In a change of those from one species or surface to another it missed by 0.29 eV, or 23% of the changes' mean size. That met our own marks. It had no case like this one, with such a species on this sort of substrate, so these values' errors may be larger. On the molecules by which we chose the PAW files, r²SCAN's shifts differed on average from those of all-electron PySCF, whose whole core relaxes, by 0.03 eV for O (2%; 8 molecules; 0.05 eV in the final-state part alone) and 0.05 eV for C (1%; 10 molecules; 0.03 eV in the final-state part alone). No all-electron calculation has tested the frozen core of Ir. In tests on Al, Cu or Ru, a line moved by 0.02 eV on average and 0.07 at most with the holes twice as far apart, at the same coverage (6 holes, in PBEsol); by 0.01 eV on average and 0.02 at most with a finer k-mesh (6 holes, in PBEsol); by 0.04 eV on average and 0.14 at most with a cutoff of 600 eV and exact projectors (6 holes, in r²SCAN). At the top of a tall species the holes' distance moved one by 0.11 eV. No thicker slab of a metal was tested. No shift of a surface species from a free molecule was checked against measurements, and such a one also has the error of the face's vacuum level. The lines are for this coverage, and include the field of the species in the other cells. In three PBEsol tests outside metals, a quarter of the coverage moved a line by 0.14 to 0.37 eV, or 14 to 27% of the species' change to the vacuum level. A line also depends on its structure: bonds 0.02 Å shorter moved one molecule's Hf 4f by 0.22 eV.", "substrate": {"about": "Its own lines are of a hole in a supercell of 64 atoms of the bulk crystal, at the slab's calculated lattice. The scales' crystals have lattices of their own, so even a pure metal's line can differ a little from the one that sets its scale.", "binding_energy_eV": {"Ir 4f7/2": {"r²SCAN": 60.81, "RPBE": 60.81, "PBEsol": 60.81}}, "clean_face's_work_function_eV": {"r²SCAN": 5.56, "RPBE": 5.35, "PBEsol": 5.64}, "work_function_with_the_species_in_r²SCAN_eV": 4.6}, "lines": [{"line": "O 1s", "atom": "O1", "which_is": "O in Hacac, bonded to C, and to Ir of the surface", "atoms_like_it_with_itself": 1, "bond_lengths_ang": {"C": [1.4], "surface Ir": [2.04]}, "hydrogen_bonds": ["accepted from O, 1.60 Å from the H"], "height_over_the_clean_face's_outermost_heavy_atom_ang": 2.0, "binding_energy_eV": {"r²SCAN": 530.32, "RPBE": 530.4, "PBEsol": 530.57}, "shifts": [{"from": "free Hacac's O bonded to C", "eV": {"RPBE": -1.38, "PBEsol": -1.11}, "initial-state_part_in_r²SCAN_eV": 1.82, "final-state_part_in_r²SCAN_eV": -3.15}], "in_r²SCAN": {"bader_charge_without_and_with_the_hole_e": [-1.05, -0.7], "species'_gain_of_bader_electrons_with_the_hole": 0.73, "correction_for_the_hole's_images_already_included_eV": -0.01}}, {"line": "C 1s", "atom": "C2", "which_is": "C in Hacac, bonded to O and 2 C, and to Ir of the surface", "atoms_like_it_with_itself": 1, "bond_lengths_ang": {"O": [1.4], "C": [1.49, 1.51], "surface Ir": [2.18]}, "height_over_the_clean_face's_outermost_heavy_atom_ang": 2.1, "binding_energy_eV": {"r²SCAN": 285.11, "RPBE": 285.16, "PBEsol": 285.3}, "shifts": [{"from": "free Hacac's C bonded to O and 2 C (the one at 292.87 eV in r²SCAN, 1.25, 1.43 and 1.50 Å from its heavy neighbours)", "eV": {"r²SCAN": -2.19, "RPBE": -2.12, "PBEsol": -1.89}, "initial-state_part_in_r²SCAN_eV": 1.06, "final-state_part_in_r²SCAN_eV": -3.25}], "in_r²SCAN": {"bader_charge_without_and_with_the_hole_e": [0.5, -0.51], "species'_gain_of_bader_electrons_with_the_hole": 0.91, "correction_for_the_hole's_images_already_included_eV": -0.01}}, {"line": "C 1s", "atom": "C3", "which_is": "C in Hacac, bonded to O and 2 C, and to Ir of the surface", "atoms_like_it_with_itself": 1, "bond_lengths_ang": {"O": [1.41], "C": [1.44, 1.5], "surface Ir": [2.17]}, "height_over_the_clean_face's_outermost_heavy_atom_ang": 2.2, "binding_energy_eV": {"r²SCAN": 285.77, "RPBE": 285.76, "PBEsol": 285.89}, "shifts": [{"from": "free Hacac's C bonded to O and 2 C (the one at 292.87 eV in r²SCAN, 1.31, 1.38 and 1.49 Å from its heavy neighbours)", "eV": {"r²SCAN": -1.53, "RPBE": -1.53}, "initial-state_part_in_r²SCAN_eV": 1.48, "final-state_part_in_r²SCAN_eV": -3.01}], "in_r²SCAN": {"bader_charge_without_and_with_the_hole_e": [0.41, -0.6], "species'_gain_of_bader_electrons_with_the_hole": 0.87, "correction_for_the_hole's_images_already_included_eV": -0.01}}, {"line": "O 1s", "atom": "O4", "which_is": "O in Hacac, bonded to H and C, and to Ir of the surface", "atoms_like_it_with_itself": 1, "bond_lengths_ang": {"H": [1.01], "C": [1.41], "surface Ir": [2.36]}, "hydrogen_bonds": ["donated to O, 1.60 Å from the H"], "height_over_the_clean_face's_outermost_heavy_atom_ang": 2.3, "binding_energy_eV": {"r²SCAN": 532.07, "RPBE": 532.08, "PBEsol": 532.14}, "shifts": [{"from": "free Hacac's O bonded to H and C", "eV": {"r²SCAN": -1.06, "RPBE": -1.14, "PBEsol": -0.93}, "initial-state_part_in_r²SCAN_eV": 1.85, "final-state_part_in_r²SCAN_eV": -2.91}], "in_r²SCAN": {"bader_charge_without_and_with_the_hole_e": [-1.17, -0.77], "species'_gain_of_bader_electrons_with_the_hole": 0.65, "correction_for_the_hole's_images_already_included_eV": -0.01}}, {"line": "C 1s", "atom": "C5", "which_is": "C in Hacac, bonded to H and 2 C, and to Ir of the surface", "atoms_like_it_with_itself": 1, "bond_lengths_ang": {"H": [1.09], "C": [1.44, 1.49], "surface Ir": [2.17]}, "height_over_the_clean_face's_outermost_heavy_atom_ang": 2.2, "binding_energy_eV": {"r²SCAN": 284.18, "RPBE": 284.22, "PBEsol": 284.32}, "shifts": [{"from": "free Hacac's C bonded to H and 2 C", "eV": {"r²SCAN": -0.4, "RPBE": -0.48, "PBEsol": -0.28}, "initial-state_part_in_r²SCAN_eV": 2.5, "final-state_part_in_r²SCAN_eV": -2.9}], "in_r²SCAN": {"bader_charge_without_and_with_the_hole_e": [-0.07, -1.14], "species'_gain_of_bader_electrons_with_the_hole": 0.85, "correction_for_the_hole's_images_already_included_eV": -0.01}}, {"line": "C 1s", "atom": "C6", "which_is": "C in Hacac, bonded to 3 H and C", "atoms_like_it_with_itself": 1, "bond_lengths_ang": {"H": [1.09, 1.09, 1.1], "C": [1.51]}, "height_over_the_clean_face's_outermost_heavy_atom_ang": 3.2, "binding_energy_eV": {"r²SCAN": 284.08, "RPBE": 284.16, "PBEsol": 284.09}, "shifts": [{"from": "free Hacac's C bonded to 3 H and C (the one at 290.88 eV in r²SCAN, 1.50 Å from its heavy neighbour)", "eV": {"r²SCAN": -1.24, "RPBE": -1.28, "PBEsol": -1.15}, "initial-state_part_in_r²SCAN_eV": 0.94, "final-state_part_in_r²SCAN_eV": -2.18}], "in_r²SCAN": {"bader_charge_without_and_with_the_hole_e": [0.0, -1.11], "species'_gain_of_bader_electrons_with_the_hole": 0.6, "correction_for_the_hole's_images_already_included_eV": -0.09}}, {"line": "C 1s", "atom": "C7", "which_is": "C in Hacac, bonded to 3 H and C", "atoms_like_it_with_itself": 1, "bond_lengths_ang": {"H": [1.09, 1.1, 1.1], "C": [1.5]}, "height_over_the_clean_face's_outermost_heavy_atom_ang": 2.9, "binding_energy_eV": {"r²SCAN": 284.35, "RPBE": 284.39, "PBEsol": 284.31}, "shifts": [{"from": "free Hacac's C bonded to 3 H and C (the one at 291.21 eV in r²SCAN, 1.49 Å from its heavy neighbour)", "eV": {"r²SCAN": -1.3, "RPBE": -1.38, "PBEsol": -1.24}, "initial-state_part_in_r²SCAN_eV": 1.04, "final-state_part_in_r²SCAN_eV": -2.34}], "in_r²SCAN": {"bader_charge_without_and_with_the_hole_e": [-0.02, -1.12], "species'_gain_of_bader_electrons_with_the_hole": 0.55, "correction_for_the_hole's_images_already_included_eV": -0.06}}, {"line": "Ir 4f7/2", "atom": "Ir8", "which_is": "surface Ir bonded to 9 Ir, and to 2 C of the species", "atoms_like_it_with_itself": 1, "bond_lengths_ang": {"Ir": "2.67 to 2.87", "species C": [2.17, 2.17]}, "height_over_the_clean_face's_outermost_heavy_atom_ang": 0.2, "binding_energy_eV": {"r²SCAN": 60.66, "RPBE": 60.67, "PBEsol": 60.66}, "shifts": [{"from": "the substrate's own line", "eV": {"r²SCAN": -0.14, "RPBE": -0.14, "PBEsol": -0.15}, "initial-state_part_in_r²SCAN_eV": -0.37, "final-state_part_in_r²SCAN_eV": 0.23}], "in_r²SCAN": {"bader_charge_without_and_with_the_hole_e": [0.04, -0.12], "correction_for_the_hole's_images_already_included_eV": 0.0}}, {"line": "Ir 4f7/2", "atom": "Ir9", "which_is": "surface Ir bonded to 9 Ir, and to O of the species", "atoms_like_it_with_itself": 2, "bond_lengths_ang": {"Ir": "2.66 to 2.77", "species O": [2.36]}, "height_over_the_clean_face's_outermost_heavy_atom_ang": 0.0, "binding_energy_eV": {"r²SCAN": 60.49, "RPBE": 60.48, "PBEsol": 60.5}, "shifts": [{"from": "the substrate's own line", "eV": {"r²SCAN": -0.32, "RPBE": -0.33, "PBEsol": -0.31}, "initial-state_part_in_r²SCAN_eV": -0.31, "final-state_part_in_r²SCAN_eV": -0.01}], "in_r²SCAN": {"bader_charge_without_and_with_the_hole_e": [0.09, -0.07], "range_of_the_like_atoms'_initial-state_shifts_from_this_one_eV": [0.0, 0.2], "correction_for_the_hole's_images_already_included_eV": 0.0}}, {"line": "Ir 4f7/2", "atom": "Ir10", "which_is": "surface Ir bonded to 9 Ir, and to C of the species", "atoms_like_it_with_itself": 1, "bond_lengths_ang": {"Ir": "2.70 to 2.80", "species C": [2.18]}, "height_over_the_clean_face's_outermost_heavy_atom_ang": 0.1, "binding_energy_eV": {"r²SCAN": 60.38, "RPBE": 60.39, "PBEsol": 60.4}, "shifts": [{"from": "the substrate's own line", "eV": {"r²SCAN": -0.43, "RPBE": -0.41, "PBEsol": -0.41}, "initial-state_part_in_r²SCAN_eV": -0.54, "final-state_part_in_r²SCAN_eV": 0.11}], "in_r²SCAN": {"bader_charge_without_and_with_the_hole_e": [0.02, -0.14], "correction_for_the_hole's_images_already_included_eV": 0.0}}], "agreement_of_the_functionals": {"shifts_whose_sign_they_agree_on": 10, "shifts_whose_sign_they_disagree_on": 0, "their_mean_span": "0.15 eV, or 15% of the shifts' mean size"}, "clean_face's_top_atoms'_binding_energies_in_r²SCAN_eV": ["Ir bonded to 9 Ir, 0.0 Å deep: 60.34", "Ir bonded to 12 Ir, 2.2 Å deep: 60.96"], "structure": {"about": "In Å, with z along the outward normal. The atoms with lines are numbered, and the rest of the species and the slab's nearest atoms follow.", "cell_ang": [[10.844, 0.0, 0.0], [-5.422, 9.391, 0.0], [0.0, 0.0, 21.0]], "atoms": ["O1 0.00 0.00 0.00", "C2 -1.33 0.42 0.09", "C3 -0.28 2.79 0.22", "O4 1.04 2.29 0.28", "C5 -1.40 1.90 0.17", "C6 -2.08 -0.34 1.16", "C7 -0.37 4.10 0.94", "Ir8 -0.97 2.60 -1.83", "Ir9 1.78 2.52 -1.95", "Ir10 -2.26 0.14 -1.86", "H -2.04 -1.41 0.95", "H -3.13 -0.04 1.19", "H -1.62 -0.15 2.13", "H -2.33 2.30 0.56", "H 0.37 4.81 0.56", "H -1.36 4.54 0.82", "H -0.16 3.93 2.00", "H 0.90 1.29 0.30", "Ir 0.43 0.10 -1.99", "Ir 0.43 4.92 -2.02", "Ir 3.10 3.28 -4.14", "Ir -2.31 4.89 -2.02", "Ir 1.75 0.95 -4.13", "Ir 3.13 4.86 -2.00", "Ir -3.65 -2.16 -2.00", "Ir 4.49 2.52 -2.00", "Ir 0.40 3.29 -4.16", "Ir -0.94 -2.23 -2.02", "Ir -3.68 2.53 -2.02", "Ir 3.16 0.16 -2.00", "Ir -4.99 0.16 -2.00", "Ir -0.94 0.96 -4.15", "Ir -2.28 3.29 -4.16", "Ir -2.29 -1.38 -4.17", "Ir -3.64 0.95 -4.17", "Ir -3.63 7.19 -2.01"]}, "run_times": ["the ground state of a slab in VASP, in PBEsol and then RPBE and then r²SCAN (79 atoms): 2,800 s on 16 vCPUs (AMD EPYC).", "a core hole of a slab in VASP, in PBEsol and then RPBE and then r²SCAN, 10 runs (79 atoms): 1,596 to 3,679 s each on 16 vCPUs (AMD EPYC, Intel Xeon)."]}